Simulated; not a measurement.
{"formula": "(H3O)Al(H5O2)F5·2H2O", "space_group": "Pc", "property": "surface energy and band edges", "of": {"face": "(0 1 0)", "termination": "AlF4, with 6 H at 0.68 Å beneath it as cut"}, "method": {"name": "r²SCAN+rVV10 on a slab, with HSE06 for the band edges that are marked so", "program": "dft", "known_error": "In our tests on ten faces, ionisation energies were on average 0.4 eV off in HSE06 and 0.8 in r²SCAN, and up to 1.1 and 1.7 too low (MgO), and seven faces' affinities 0.3 and 0.4 eV off on average, and up to 0.9 and 1.2; the surface energy is untested."}, "notes": ["The band edges are the crystal's own, and leave out the face's states in the gap.", "Layers, chains or molecules can stay where the learned potential left them, with forces under the limit, so the outer atoms' moves are unsure.", "The cut parts a slightly buckled plane of atoms, and a face that ends in the whole plane can have very different values.", "The slab is bare and stoichiometric. A learned potential (PET-OMat) chose its cut and starting positions, from which r²SCAN+rVV10 relaxed it, with its middle held. A reconstruction may have been missed.", "The remaining notes are on the crystal's structure and ground state.", "The gap in r²SCAN+rVV10 is typically 20 to 30% too narrow, by our tests."], "caution": "Some of these results are doubtful; see the notes after them.", "values": {"surface_energy_J_per_m2": 0.41, "ionisation_energy_eV": 8.81, "electron_affinity_eV": 1.76, "ionisation_energy_hse06_eV": 9.78, "electron_affinity_hse06_eV": 1.3, "gap_at_face_eV": 6.95, "filled_surface_states_above_valence_top_eV": 0.1, "tensile_surface_stress_averaged_over_directions_N_per_m": 0.5, "outer_atoms_move_out_from_slab_middle_A": {"F": {"least": -0.21, "greatest": 0.82}, "Al": -0.14}}, "structure": {"cell": {"a": 7.798, "b": 3.635, "c": 13.51, "beta": 108.46}, "sites": [["Al", "2a", -0.0009, 0.017, 0.0008], ["O", "2a", 0.1544, 0.3878, 0.7855], ["O", "2a", 0.4704, 0.3087, 0.1751], ["O", "2a", 0.5001, 0.3542, 0.4966], ["O", "2a", 0.5375, 0.3173, 0.8339], ["O", "2a", 0.8506, 0.3864, 0.216], ["H", "2a", 0.1671, 0.2188, 0.7307], ["H", "2a", 0.1678, 0.2412, 0.8497], ["H", "2a", 0.3463, 0.2109, 0.1543], ["H", "2a", 0.3911, 0.2003, 0.4792], ["H", "2a", 0.4849, 0.4365, 0.1142], ["H", "2a", 0.5065, 0.4831, 0.7632], ["H", "2a", 0.5217, 0.4548, 0.8956], ["H", "2a", 0.606, 0.1915, 0.519], ["H", "2a", 0.6623, 0.2133, 0.8515], ["H", "2a", 0.8336, 0.2431, 0.1509], ["H", "2a", 0.8326, 0.2178, 0.2692], ["H", "2a", 1.003, 0.4964, 0.251], ["F", "2a", 0.1501, 0.0231, 0.1316], ["F", "2a", 0.1887, 0.0199, 0.952], ["F", "2a", 0.8067, 0.0243, 0.0477], ["F", "2a", 0.8437, 0.0244, 0.8693], ["F", "2a", 0.9975, 0.4809, 0.4997]], "relaxed_in": "r²SCAN+rVV10", "starting_structure": "a calculated one from the Materials Project", "slab": {"atoms": 230, "thickness_A": 18.2, "surface_cell": {"a": 7.8, "b": 13.51, "gamma": 108.5}}}, "ground_state": {"method": "r²SCAN+rVV10", "program": "dft", "energy_above_hull_meV_per_atom": 0, "magnetic_order": "none"}, "notes_on_the_results": {"notes": ["Relaxing forms new O–H bonds of 1.04 Å.", "It moves H atoms by up to 1.6 Å, so the values are of a face that has rearranged, and may no longer end as it was cut.", "The gap is wider than any in our tests, so the band edges may be off by more than in those.", "The cut breaks 2.0 Al–F (1.81 Å) bonds per nm², besides 2.0 H–F (1.57 Å) contacts and 6.0 H···F (1.59 to 1.70 Å) hydrogen bonds, for the two new faces together.", "Another cut of this face gives 0.42 J/m²."]}, "run_times": {"this_property": ["The learned potential PET-OMat, first guess at the structure, which DFT may not use (46 atoms): 18 s on 4 vCPUs (AMD EPYC).", "The learned potential PET-OMat, screening and relaxations of candidate slabs, 7 runs: from 18 s (at most 128 atoms) to 25 min (at most 200 atoms, 8 faces) on 16 vCPUs, summing to 65 min.", "r²SCAN+rVV10 single point, 29 runs: from 10 s (46 atoms, 36 k-points) to 15 min (276 atoms, 28 k-points, cell with vacuum) on 16 vCPUs, summing to 68 min.", "r²SCAN+rVV10 relaxation in a fixed cell, 6 runs (cell with vacuum): from 75 s (92 atoms, 5 k-points, 21 steps) to 3.7 min (230 atoms, 6 k-points, 10 steps) on 16 vCPUs (Intel Xeon), summing to 13 min.", "r²SCAN+rVV10 single point with band energies, 4 runs: from 8 s (46 atoms, 18 k-points, bands at 1 k-point) to 5.3 min (230 atoms, 6 k-points, bands at 17 k-points, cell with vacuum) on 16 vCPUs (Intel Xeon), summing to 11 min.", "HSE06 single point with band energies (46 atoms, 18 k-points, bands at 1 k-point): 45 s on 16 vCPUs (Intel Xeon).", "HSE06 single point, 3 runs (cell with vacuum): from 74 s (138 atoms, 2 k-points) to 95 s (92 atoms, 4 k-points) on 16 vCPUs (Intel Xeon), summing to 4.3 min.", "Together these used 43 vCPU-hours.", "These runs were for 9 cuts of its faces together."]}}